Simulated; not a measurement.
{"formula": "KLaS2", "space_group": "R-3m", "property": "point defect", "of": {"defect": "interstitial K"}, "method": {"name": "r²SCAN+rVV10 supercell at one k-point, searched from several starting structures in PBEsol, corrected for its size, and set against HSE06's band edges", "program": "VASP 6.6.1, with our DFT code for the band edges and the permittivity, and pydefect 0.10.1 for the correction"}, "notes": ["Charges from +1 to −1 were calculated, in a supercell of 48 atoms whose images lie 11.5 Å apart. There, at one mean-value k-point, away from Γ, VASP relaxed six defect structures with PBEsol, and then, with r²SCAN+rVV10, the best at each charge that the defect held. A relaxation stops, often at its first step in the second functional, once it is predicted to gain under 4 meV more in the first or 8 meV in the second, and that gain is counted. One that runs out of steps may have up to 50 meV left. The size correction (after Kumagai and Oba) uses a static permittivity of 7.2 to 13.9 by axis.", "Only its likeliest places were calculated, so a lower one may have been missed. Only the nearest neighbours are listed, so longer bonds may be left out. HSE06 often makes so wide a gap too narrow, by a few tenths of an eV or, in the widest, by over 2 eV, so levels may lie further from one edge or both than is given, and one just inside the true gap may be missed. The edges' error also passes into the formation energies of charged states, and of those with a shallow or localised carrier.", "The remaining notes are on the crystal's structure and ground state.", "The gap in r²SCAN+rVV10 is typically 20 to 30% too narrow, by our tests."], "caution": "Some of these results are doubtful; see the notes after them.", "values": {"host_band_gap_eV": 3.49, "stable_charges": [1, 0], "transition_levels": [{"charges": "+1/0", "above_valence_band_eV": 3.42, "below_conduction_band_eV": 0.07, "kind": "shallow donor"}], "formation_energy_with_fermi_level_at_valence_band_top_eV": {"+1": -1.47, "0": 1.94}, "formation_energy_with_fermi_level_in_mid_gap_eV": 0.27, "growth_for_these_energies": {"favours_the_defect": "most", "chemical_potentials_from_elements_at_0_K_eV": {"K": 0.0}, "in_equilibrium_with": ["elemental K"]}, "opposite_growth": {"chemical_potentials_from_elements_at_0_K_eV": {"K": -2.27}, "in_equilibrium_with": ["solid LaS₂ from the Materials Project"], "adds_to_formation_energy_eV": 2.27}}, "structure": {"cell": {"a": 4.273, "c": 21.747}, "sites": [["K", "3a", 0, 0, 0], ["La", "3b", 0, 0, 0.5], ["S", "6c", 0, 0, 0.2374]], "relaxed_in": "r²SCAN+rVV10", "starting_structure": "a measured one from the Crystallography Open Database"}, "ground_state": {"method": "r²SCAN+rVV10", "program": "our DFT code", "energy_above_hull_meV_per_atom": 0, "magnetic_order": "none"}, "notes_on_the_results": {"notes": ["Aligned by the mean electrostatic potential, HSE06's valence-band top lies 0.34 eV below r²SCAN+rVV10's, and its conduction-band bottom 0.20 eV above r²SCAN+rVV10's, whose gap is 2.95 eV with the supercell's settings. Unless it is said below, a deep level stays put while those edges move, so its depth changes by that edge's shift.", "The level (+1/0) is shallow: no deeper state of its electron was found by a search that began in PBEsol, and a hydrogen-like model with a calculated band mass of 0.67 free-electron masses binds it by roughly 0.072 eV.", "At a charge of +1, it has 4 S at 2.82 to 2.95 Å, 3 K at 2.98 Å and 1 La at 3.36 Å.", "Much of the conduction-band bottom lies on La, whose 4f levels r²SCAN+rVV10 misplaces, so the defect's levels are less sure than usual.", "With the Fermi level less than 1.47 eV above the valence-band top its energy is below zero, so it would form until it had pushed the Fermi level back."], "on_the_method": {"known_error": "This sort of defect wasn't checked systematically, but donors' levels deeper than 0.1 eV were 0.4 eV from measured ones on average, and anion vacancies' 0.6 eV; formation energies were 0.5 eV off for Schottky and Frenkel pairs, nearly all in halides, and a like calculation of neutral oxygen vacancies was 0.8 eV off."}}, "run_times": {"this_property": ["Our DFT code, r²SCAN single point, 2 runs (4 atoms): 4 s (108 k-points) and 5 s (392 k-points) on 4 vCPUs (AMD EPYC).", "Our DFT code, r²SCAN single point with band energies, 2 runs (4 atoms, 108 k-points): 5 s (bands at 68 k-points) and 6 s (bands at 8 k-points) on 4 vCPUs (AMD EPYC).", "Our DFT code, HSE06 single point with band energies (4 atoms, 108 k-points, bands at 1 k-point): 20 s on 16 vCPUs (Intel Xeon).", "Our DFT code, r²SCAN single point with band energies (4 atoms, 196 k-points, bands at 4 k-points): 5 s on 4 vCPUs (Intel Xeon).", "Our DFT code, r²SCAN DFPT Γ-point phonons, permittivity and Born charges with their ground state (4 atoms, 108 k-points, further k-points of its own for the field's response): 33 s on 4 vCPUs (Intel Xeon).", "pydefect, finite-size charge corrections, 6 runs: 2 to 3 s each on 4 vCPUs (AMD EPYC), summing to 15 s.", "Its runs, timed or not, include those on the perfect crystal, and any on an element, but not those behind its hull of competing phases."]}}